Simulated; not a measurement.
{"property": "core-level binding energies and their shifts (XPS)", "surface": "Ru(0001), with a quarter layer of O in hcp hollows (2×2)", "species": "COS (carbonyl sulfide), after a reaction on the surface. It is split into CO (bonded to the surface's Ru) and S (bonded to the surface's Ru). Within the adsorbate 1 S–C bond opened.", "structure_from": "r²SCAN+rVV10 in our DFT code relaxed it, after a search with a learned potential. That search was for the whole adsorbate and met this product on the way, so other products may lie lower, and the barrier to it wasn't calculated. In that functional it lies at -3.81 eV from the clean slab and the free adsorbate.", "series": ["Core levels of the products of the adsorption of COS on the metals, nitrides and oxides that meet in selective deposition, changing the surface", "Core levels of the products of the adsorption of COS on Ru(0001), changing how the surface is ended"], "slab": "The slab was cut from the bulk crystal, with 4 atomic layers. The lowest 2 are held at the bulk's places. Here its cell has 64 Ru, 5 O, C and S in all, on 1.01 nm², which makes 0.99 of the added species per nm².", "definition": "A binding energy is the energy that takes one electron out of that atom's core shell, with the other electrons relaxed and the nuclei held, as in the main line of an X-ray photoelectron spectrum (XPS). It counts from the Fermi level. For a shift from a gas, the clean face's work function is added. A shift is this line less the other, so that a positive one is a higher binding energy. Its initial-state part is the change in the depth of the shell's Kohn–Sham level without a hole, and its final-state part is the rest, which is negative where the hole is better screened. Satellites, multiplets and vibrations are left out.", "method": "Plane-wave PAW DFT in VASP 6.6.1, in r²SCAN, RPBE and PBEsol, all on that one structure, with a cutoff of 450 eV, real-space projectors, Gaussian smearing of 0.15 eV, a shifted 3×3 mesh, and the Coulomb kernel cut off across the vacuum. The PAW files are Ru, O, C and S_GW. Each energy is the difference of two self-consistent total energies, with and without the hole (ΔSCF). The hole is spherical and has no spin, and the rest of the core is frozen. The runs have no spin. The electron goes to the Fermi level. Our own classical correction, for a charge and its mirror image with the calculated dipole, takes out the repulsion of the hole's periodic images. Charges are Bader's, from critic2, and count the hole's own. They're only a rough guide to a shift, since a hole makes its atom's basin swell, and the border between two atoms of one element moves easily. So a species' gain of Bader electrons overstates what the hole draws from the slab, most of all where its atom is bonded to the surface. A bond here is a distance within about 0.4 Å of the sum of two covalent radii.", "scale": "The calculation gives only differences, so each functional is made to match one measured line of each element, which no shift depends on: S 2p3/2 at 170.2 eV in H2S gas (as given by Jolly, 1980); C 1s at 290.84 eV in CH4 gas (as given by Wang and Chong, 2025); O 1s at 539.9 eV in H2O gas (as given by Ozaki et al., 2016); Ru 3d5/2 at 280 eV from the Fermi level in ruthenium (as given by the X-Ray Data Booklet).", "known_errors": "Our lab check was on faces of metals, clean and with atoms or small molecules. r²SCAN missed 19 measured shifts of the substrate's own top atoms by 0.07 eV on average, or 20% of their mean size (RPBE by 0.06 eV and PBEsol by 0.06 eV), and by 0.1 at most, and had the right sign in 15 of the 15 of 0.2 eV or more. It missed 34 binding energies by 0.20 eV on average, or 0.05% (RPBE by 0.26 eV and PBEsol by 0.27 eV), and by 0.7 at most. In a change of those from one species or surface to another it missed by 0.29 eV, or 23% of the changes' mean size. That met our own marks. It had no case like this one, with such a species on this sort of substrate, so these values' errors may be larger. On the molecules by which we chose the PAW files, r²SCAN's shifts differed on average from those of all-electron PySCF, whose whole core relaxes, by 0.29 eV for S (6%; 6 molecules; 0.05 eV in the final-state part alone), 0.05 eV for C (1%; 10 molecules; 0.03 eV in the final-state part alone), 0.03 eV for O (2%; 8 molecules; 0.05 eV in the final-state part alone) and 0.34 eV for Ru (5%; 3 molecules; 0.07 eV in the final-state part alone). In tests on Al, Cu or Ru, a line moved by 0.02 eV on average and 0.07 at most with the holes twice as far apart, at the same coverage (6 holes, in PBEsol); by 0.01 eV on average and 0.02 at most with a finer k-mesh (6 holes, in PBEsol); by 0.04 eV on average and 0.14 at most with a cutoff of 600 eV and exact projectors (6 holes, in r²SCAN). At the top of a tall species the holes' distance moved one by 0.11 eV. No thicker slab of a metal was tested. No shift of a surface species from a free molecule was checked against measurements, and such a one also has the error of the face's vacuum level. The lines are for this coverage, and include the field of the species in the other cells. In three PBEsol tests outside metals, a quarter of the coverage moved a line by 0.14 to 0.37 eV, or 14 to 27% of the species' change to the vacuum level. A line also depends on its structure: bonds 0.02 Å shorter moved one molecule's Hf 4f by 0.22 eV.", "substrate": {"about": "Its own lines are of a hole in a supercell of 96 atoms of the bulk crystal, at the slab's calculated lattice. The scales' crystals have lattices of their own, so even a pure metal's line can differ a little from the one that sets its scale.", "binding_energy_eV": {"Ru 3d5/2": {"r²SCAN": 279.99, "RPBE": 280.0, "PBEsol": 279.99}}, "clean_face's_work_function_eV": {"r²SCAN": 5.21, "RPBE": 5.02, "PBEsol": 5.3}, "work_function_with_the_species_in_r²SCAN_eV": 5.48}, "lines": [{"line": "S 2p3/2", "atom": "S1", "which_is": "S, bonded to 3 Ru of the surface", "atoms_like_it_with_itself": 1, "bond_lengths_ang": {"surface Ru": [2.3, 2.31, 2.31]}, "height_over_the_clean_face's_outermost_heavy_atom_ang": 0.7, "binding_energy_eV": {"r²SCAN": 161.38, "RPBE": 161.5, "PBEsol": 161.62}, "shifts": [{"from": "free COS's S bonded to C", "eV": {"r²SCAN": -4.1, "RPBE": -4.05, "PBEsol": -3.78}, "initial-state_part_in_r²SCAN_eV": 0.27, "final-state_part_in_r²SCAN_eV": -4.37}], "in_r²SCAN": {"bader_charge_without_and_with_the_hole_e": [-0.34, -0.35], "species'_gain_of_bader_electrons_with_the_hole": 1.02, "correction_for_the_hole's_images_already_included_eV": 0.0}}, {"line": "C 1s", "atom": "C2", "which_is": "C in CO, bonded to O, and to Ru of the surface", "atoms_like_it_with_itself": 1, "bond_lengths_ang": {"O": [1.15], "surface Ru": [1.89]}, "height_over_the_clean_face's_outermost_heavy_atom_ang": 0.8, "binding_energy_eV": {"r²SCAN": 285.58, "RPBE": 285.44, "PBEsol": 285.65}, "shifts": [{"from": "free COS's C bonded to O and S", "eV": {"r²SCAN": -4.61, "RPBE": -4.57, "PBEsol": -4.28}, "initial-state_part_in_r²SCAN_eV": -0.81, "final-state_part_in_r²SCAN_eV": -3.8}], "in_r²SCAN": {"bader_charge_without_and_with_the_hole_e": [0.95, 0.27], "species'_gain_of_bader_electrons_with_the_hole": 1.08, "correction_for_the_hole's_images_already_included_eV": 0.0}}, {"line": "O 1s", "atom": "O3", "which_is": "O in CO, bonded to C", "atoms_like_it_with_itself": 1, "bond_lengths_ang": {"C": [1.15]}, "height_over_the_clean_face's_outermost_heavy_atom_ang": 1.9, "binding_energy_eV": {"r²SCAN": 531.85, "RPBE": 531.83, "PBEsol": 531.89}, "shifts": [{"from": "free COS's O bonded to C", "eV": {"r²SCAN": -3.37, "RPBE": -3.43, "PBEsol": -3.22}, "initial-state_part_in_r²SCAN_eV": -0.07, "final-state_part_in_r²SCAN_eV": -3.3}], "in_r²SCAN": {"bader_charge_without_and_with_the_hole_e": [-1.12, -0.71], "species'_gain_of_bader_electrons_with_the_hole": 0.93, "correction_for_the_hole's_images_already_included_eV": -0.02}}, {"line": "Ru 3d5/2", "atom": "Ru4", "which_is": "surface Ru bonded to O and 9 Ru, and to S of the species", "atoms_like_it_with_itself": 3, "bond_lengths_ang": {"O": [2.04], "Ru": "2.59 to 2.84", "species S": [2.31]}, "height_over_the_clean_face's_outermost_heavy_atom_ang": -1.1, "binding_energy_eV": {"r²SCAN": 280.21, "RPBE": 280.2, "PBEsol": 280.19}, "shifts": [{"from": "the substrate's own line", "eV": {"r²SCAN": 0.21, "RPBE": 0.2, "PBEsol": 0.2}, "initial-state_part_in_r²SCAN_eV": 0.22, "final-state_part_in_r²SCAN_eV": -0.01}], "in_r²SCAN": {"bader_charge_without_and_with_the_hole_e": [0.33, 0.0], "correction_for_the_hole's_images_already_included_eV": 0.0}}, {"line": "Ru 3d5/2", "atom": "Ru5", "which_is": "surface Ru bonded to 9 Ru, and to C of the species", "atoms_like_it_with_itself": 1, "bond_lengths_ang": {"Ru": "2.64 to 2.73", "species C": [1.89]}, "height_over_the_clean_face's_outermost_heavy_atom_ang": -1.1, "binding_energy_eV": {"r²SCAN": 279.74, "RPBE": 279.76, "PBEsol": 279.75}, "shifts": [{"from": "the substrate's own line", "eV": {"r²SCAN": -0.26, "RPBE": -0.23, "PBEsol": -0.25}, "initial-state_part_in_r²SCAN_eV": -0.41, "final-state_part_in_r²SCAN_eV": 0.15}], "in_r²SCAN": {"bader_charge_without_and_with_the_hole_e": [0.11, -0.2], "correction_for_the_hole's_images_already_included_eV": 0.0}}], "agreement_of_the_functionals": {"shifts_whose_sign_they_agree_on": 5, "shifts_whose_sign_they_disagree_on": 0, "their_mean_span": "0.18 eV, or 7% of the shifts' mean size"}, "clean_face's_top_atoms'_binding_energies_in_r²SCAN_eV": ["O bonded to 3 Ru, 0.0 Å deep: 530.12", "Ru bonded to O and 9 Ru, 1.1 Å deep: 280.10", "Ru bonded to 9 Ru, 1.2 Å deep: 279.49", "Ru bonded to 12 Ru, 3.2 Å deep: 280.20"], "structure": {"about": "In Å, with z along the outward normal. The atoms with lines are numbered, and the rest of the species and the slab's nearest atoms follow.", "cell_ang": [[10.788, 0.0, 0.0], [-5.394, 9.343, 0.0], [0.0, 0.0, 20.0]], "atoms": ["S1 0.00 0.00 0.00", "C2 2.87 -1.66 0.10", "O3 2.95 -1.70 1.24", "Ru4 0.02 -1.51 -1.75", "Ru5 2.75 -1.59 -1.78", "O 0.02 -3.23 -0.65", "Ru -1.28 0.74 -1.76", "Ru 1.32 0.74 -1.75", "Ru -1.30 -0.79 -3.88", "Ru 1.35 -0.78 -3.90", "Ru 2.72 -3.16 -3.90", "Ru 4.10 -0.78 -3.90", "Ru 4.00 -3.96 -1.80", "Ru 5.43 -1.48 -1.80", "Ru 1.45 -3.96 -1.80", "Ru 4.16 0.73 -1.80", "Ru -2.69 -1.58 -1.88", "Ru 0.03 -3.14 -3.95", "Ru -1.40 -3.95 -1.80", "O 5.45 -3.15 -0.68", "O -2.76 1.59 -0.65", "O 2.81 1.60 -0.65"]}, "run_times": ["the ground state of a slab in VASP, in PBEsol and then RPBE and then r²SCAN (71 atoms): 1,368 s on 16 vCPUs (AMD EPYC).", "a core hole of a slab in VASP, in PBEsol and then RPBE and then r²SCAN, 5 runs (71 atoms): 1,265 to 2,260 s each on 16 vCPUs (AMD EPYC, Intel Xeon)."]}